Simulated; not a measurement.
{"formula": "CaNiAl9", "space_group": "P6_3/mmc", "property": "phonon spectrum", "method": {"name": "harmonic phonons by finite displacements in r²SCAN", "program": "The DFT code for the forces and phonopy 4.13 for the interpolation, with our own scripts for the force constants and sums", "known_error": "In our tests on crystals that r²SCAN makes metals without moments, the entropy at 298 K was typically 2% from the measured one and at worst 13% too low (13 crystals), the highest optical frequency at Γ, without any longitudinal shift, typically 4% and at worst 14% (14), and the zone's boundary wasn't tested."}, "notes": ["The force constants are from frozen waves at 4 distinct wavevectors, on a superlattice that is at least 15 Å across.", "The electrons are smeared by 0.15 eV, which weakens any anomaly that comes from the Fermi surface.", "The sums over the modes are given whether or not the crystal survives to each temperature, and leave out anharmonicity, thermal expansion and the electrons' part.", "The k-points can move a metal's low modes far: in our tests a denser mesh raised one by half in one metal, and made a large imaginary one real in another.", "An instability that the Fermi surface causes between the calculated wavevectors could be missed, as could a weak one to a uniform strain.", "The Debye temperature is that of a Debye spectrum with the same mean frequency, and can lie far from the usual one, which rests on the sound waves.", "The dispersion's lines are in the reciprocal axes of the conventional cell, and run from Γ up to the wave that doubles the primitive cell. A point with * is interpolated, which is least sure for the lowest branches, and can make a real mode imaginary."], "structure": {"cell": {"a": 7.516, "c": 7.907}, "sites": [["Ca", "2b", 0, 0, 0.25], ["Ni", "2c", "1/3", "2/3", 0.25], ["Al", "6h", 0.5229, 0.0458, 0.25], ["Al", "12k", 0.2088, 0.4176, 0.0163]], "relaxed_in": "r²SCAN", "starting_structure": "a calculated one from the Materials Project"}, "values": {"has_imaginary_modes": false, "highest_frequency_cm-1": 366, "optical_frequencies_at_gamma_cm-1": [70, 70, 97, 97, 133, 136, 136, 142, 150, 162, 162, 163, 174, 174, 174, 181, 182, 182, 182, 195, 195, 200, 205, 205, 222, 227, 227, 227, 227, 229, 234, 234, 240, 240, 243, 247, 247, 255, 255, 266, 269, 269, 285, 285, 303, 308, 308, 308, 313, 313, 313, 313, 314, 315, 315, 317, 317, 323, 345, 347, 354, 354, 361], "frequencies_at_zone_boundary_cm-1": {"M": [66, 66, 72, 87, 91, 97, 103, 105, 126, 137, 140, 141, 145, 146, 164, 164, 175, 177, 179, 182, 186, 189, 198, 199, 199, 207, 208, 218, 219, 222, 225, 227, 227, 231, 233, 234, 236, 238, 242, 256, 257, 262, 272, 274, 275, 282, 282, 288, 290, 291, 296, 300, 304, 310, 316, 318, 320, 321, 325, 336, 340, 341, 342, 350, 352, 363], "L": [79, 79, 85, 85, 88, 88, 106, 106, 122, 122, 126, 126, 158, 158, 165, 165, 173, 173, 186, 186, 195, 195, 203, 203, 207, 207, 217, 217, 218, 218, 225, 225, 233, 233, 234, 234, 244, 244, 244, 244, 256, 256, 267, 267, 277, 277, 280, 280, 298, 298, 302, 302, 308, 308, 311, 311, 314, 314, 334, 334, 339, 339, 353, 353, 357, 357], "A": [80, 80, 80, 80, 96, 96, 96, 96, 134, 134, 154, 154, 154, 154, 157, 157, 162, 162, 179, 179, 182, 182, 194, 194, 194, 194, 214, 214, 214, 214, 234, 234, 236, 236, 236, 236, 240, 240, 240, 240, 268, 268, 268, 268, 290, 290, 290, 290, 300, 300, 307, 307, 310, 310, 310, 310, 311, 311, 333, 333, 340, 340, 340, 340, 347, 347]}, "dispersion_cm-1": {"(ζ, 0, 0)": {"ζ = 0": [0, 0, 0, 70, 70, 97, 97, 133, 136, 136, 142, 150, 162, 162, 163, 174, 174, 174, 181, 182, 182, 182, 195, 195, 200, 205, 205, 222, 227, 227, 227, 227, 229, 234, 234, 240, 240, 243, 247, 247, 255, 255, 266, 269, 269, 285, 285, 303, 308, 308, 309, 313, 313, 313, 313, 314, 315, 315, 317, 317, 323, 345, 347, 354, 354, 361], "ζ = 1/4*": [34, 52, 69, 71, 80, 92, 95, 127, 130, 136, 145, 147, 150, 160, 161, 170, 173, 175, 177, 180, 181, 185, 195, 197, 203, 208, 212, 215, 218, 222, 226, 233, 234, 234, 234, 237, 241, 242, 248, 248, 249, 257, 268, 273, 274, 283, 287, 292, 298, 299, 303, 303, 304, 311, 312, 317, 318, 319, 322, 332, 334, 341, 343, 354, 357, 359], "ζ = 1/2": [66, 66, 72, 87, 91, 97, 103, 105, 126, 137, 140, 141, 145, 146, 164, 164, 175, 177, 179, 182, 186, 189, 198, 199, 199, 207, 208, 218, 219, 222, 225, 227, 227, 231, 233, 234, 236, 238, 242, 256, 257, 262, 272, 274, 275, 282, 282, 288, 290, 291, 296, 300, 304, 310, 316, 318, 320, 321, 325, 336, 340, 341, 342, 350, 352, 363]}, "(ζ, ζ, 0)": {"ζ = 0": [0, 0, 0, 70, 70, 97, 97, 133, 136, 136, 142, 150, 162, 162, 163, 174, 174, 174, 181, 182, 182, 182, 195, 195, 200, 205, 205, 222, 227, 227, 227, 227, 229, 234, 234, 240, 240, 243, 247, 247, 255, 255, 266, 269, 269, 285, 285, 303, 308, 308, 309, 313, 313, 313, 313, 314, 315, 315, 317, 317, 323, 345, 347, 354, 354, 361], "ζ = 1/3*": [69, 69, 75, 84, 84, 114, 115, 115, 126, 126, 128, 145, 145, 147, 147, 165, 165, 185, 186, 187, 187, 192, 192, 200, 204, 204, 204, 220, 222, 222, 225, 226, 228, 228, 231, 236, 236, 238, 248, 248, 250, 263, 263, 276, 280, 282, 282, 289, 289, 295, 297, 297, 307, 308, 317, 317, 325, 325, 327, 327, 341, 345, 345, 345, 345, 366], "ζ = 1/2": [66, 66, 72, 87, 91, 97, 103, 105, 126, 137, 140, 141, 145, 146, 164, 164, 175, 177, 179, 182, 186, 189, 198, 199, 199, 207, 208, 218, 219, 222, 225, 227, 227, 231, 233, 234, 236, 238, 242, 256, 257, 262, 272, 274, 275, 282, 282, 288, 290, 291, 296, 300, 304, 310, 316, 318, 320, 321, 325, 336, 340, 341, 342, 350, 352, 363]}, "(0, 0, ζ)": {"ζ = 0": [0, 0, 0, 70, 70, 97, 97, 133, 136, 136, 142, 150, 162, 162, 163, 174, 174, 174, 181, 182, 182, 182, 195, 195, 200, 205, 205, 222, 227, 227, 227, 227, 229, 234, 234, 240, 240, 243, 247, 247, 255, 255, 266, 269, 269, 285, 285, 303, 308, 308, 309, 313, 313, 313, 313, 314, 315, 315, 317, 317, 323, 345, 347, 354, 354, 361], "ζ = 1/4*": [41, 41, 78, 79, 79, 96, 96, 121, 121, 139, 147, 148, 152, 152, 167, 171, 171, 172, 179, 180, 184, 184, 193, 198, 198, 208, 209, 209, 224, 224, 230, 230, 232, 232, 232, 233, 237, 237, 244, 244, 265, 265, 275, 275, 281, 281, 283, 296, 296, 305, 308, 309, 310, 311, 311, 313, 313, 319, 322, 327, 327, 343, 345, 350, 350, 355], "ζ = 1/2": [80, 80, 80, 80, 96, 96, 96, 96, 134, 134, 154, 154, 154, 154, 157, 157, 162, 162, 179, 179, 182, 182, 194, 194, 194, 194, 214, 214, 214, 214, 234, 234, 236, 236, 236, 236, 240, 240, 240, 240, 268, 268, 268, 268, 290, 290, 290, 290, 300, 300, 307, 307, 310, 310, 310, 310, 311, 311, 333, 333, 340, 340, 340, 340, 347, 347]}}, "density_of_states": {"bin_width_cm-1": 20, "percent_of_modes": [0, 0, 1, 3, 6, 2, 5, 5, 6, 7, 9, 12, 7, 6, 8, 11, 5, 7, 1]}, "mean_frequency_cm-1": 227, "mean_frequency_by_element_cm-1": {"Ca": 115, "Ni": 203, "Al": 242}, "debye_temperature_of_the_mean_frequency_K": 435, "widest_gap_cm-1": 0, "zero_point_energy_meV_per_atom": 42.2, "vibrational_free_energy_meV_per_atom": {"50 K": 42, "100 K": 40, "200 K": 27, "298 K": 5, "600 K": -105, "1000 K": -309}, "vibrational_entropy_J_per_K_mol_atoms": {"50 K": 1.5, "100 K": 6.5, "200 K": 17.6, "298 K": 26.1, "600 K": 42.5, "1000 K": 55.0}, "isochoric_heat_capacity_J_per_K_mol_atoms": {"50 K": 3.7, "100 K": 11.6, "200 K": 19.8, "298 K": 22.4, "600 K": 24.3, "1000 K": 24.7}, "isochoric_specific_heat_at_298_K_J_per_g_K": 0.721, "mean_on_site_force_constant_N_per_m": {"Ca": 36, "Ni": 163, "Al": 102}, "rms_displacement_along_one_axis_at_298_K_Å": {"Ca": 0.14, "Ni": 0.08, "Al": 0.093}, "rms_displacement_along_one_axis_at_0_K_Å": {"Ca": 0.064, "Ni": 0.042, "Al": 0.055}, "rms_displacement_by_axis_at_298_K_Å": {"Ca": {"c": 0.105, "perpendicular to c": 0.155}, "Ni": {"c": 0.067, "perpendicular to c": 0.086}, "Al": {"c": 0.089, "perpendicular to c": 0.095}}}, "ground_state": {"method": "r²SCAN", "program": "dft", "energy_above_hull_meV_per_atom": 2, "magnetic_order": "none"}, "notes_on_the_results": {"notes": ["The zone's boundary is listed only where a wave doubles the cell. The softest mode there has 55% of its kinetic energy on Al, 34% on Ca and 11% on Ni, and moves the atoms mostly perpendicular to c. Ca moves furthest.", "The spectrum has no gap wider than 6 cm⁻¹."]}, "run_times": {"this_property": ["r²SCAN single point, 35 runs: from 17 s (22 atoms, 384 k-points) to 4.0 min (44 atoms, 192 k-points) on 16 vCPUs (AMD EPYC), summing to 83 min.", "phonopy, phonon spectrum and thermal properties from given force constants (22 atoms): 2 s on 4 vCPUs (AMD EPYC).", "phonopy, phonon density of states from given force constants (22 atoms): 2 s on 4 vCPUs (AMD EPYC).", "phonopy, phonon dispersion from given force constants (22 atoms): 2 s on 4 vCPUs (AMD EPYC).", "Together these used 22 vCPU-hours."]}}